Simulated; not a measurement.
{"formula": "Rb5H3Cl2", "space_group": "C2/m", "property": "spin–orbit splittings at the band edges", "method": {"name": "r²SCAN with spin–orbit coupling", "program": "dft", "known_error": "In our tests on 11 semiconductors with no atom heavier than tellurium, r²SCAN's split-off energies were typically 5% under the measured ones (in Carrier and Wei, arXiv:cond-mat/0403409), while its gaps are usually too narrow, and its spin splittings have had only one test against measurement (Sakano et al., arXiv:1205.3005)."}, "notes": ["The bands, and so the gap, were made self-consistent with spin–orbit coupling, with no atom moved.", "The crystal has an inversion, which with time reversal keeps every level twofold, so no band's spins are split.", "Coordinates of k are in the reciprocal axes of the conventional cell.", "The remaining notes are on the crystal's structure and ground state.", "The gap in r²SCAN+rVV10 is typically 20 to 30% too narrow, by our tests."], "structure": {"cell": {"a": 15.374, "b": 4.324, "c": 11.043, "beta": 125.5}, "sites": [["Rb", "2a", 0, 0, 0], ["Rb", "4i", 0.0885, 0, 0.4102], ["Rb", "4i", 0.3016, 0, 0.1878], ["H", "2d", 0, 0.5, 0.5], ["H", "4i", 0.1139, 0, 0.8752], ["Cl", "4i", 0.328, 0, 0.7326]], "relaxed_in": "r²SCAN+rVV10", "starting_structure": "a calculated one from the Alexandria database"}, "values": {"r²SCAN_gap_without_the_coupling_eV": 3.56, "r²SCAN_gap_with_the_coupling_eV": 3.56, "valence_top_at": "zone-boundary point k = (0.5, 0.5, 0)", "conduction_bottom_at": "zone-boundary point k = (1, 0, −0.5)", "valence_spin_splitting_meV": 0, "valence_spin_splitting_coefficient_α_eV_Å": 0, "conduction_spin_splitting_meV": 0, "conduction_spin_splitting_coefficient_α_eV_Å": 0}, "ground_state": {"method": "r²SCAN+rVV10", "program": "dft", "energy_above_hull_meV_per_atom": 21, "magnetic_order": "none"}, "notes_on_the_results": {"notes": ["Without the coupling, neither edge is a threefold level that lies clear of the other bands, so no split-off energy is given."]}, "run_times": {"this_property": ["r²SCAN single point, 2 runs (10 atoms): 9 s (36 k-points) and 14 s (135 k-points) on 4 vCPUs (Intel Xeon).", "r²SCAN single point with band energies (10 atoms, 36 k-points, bands at 88 k-points): 12 s on 16 vCPUs (Intel Xeon).", "r²SCAN single point with band energies, 2 runs (10 atoms, 36 k-points): 10 s (bands at 11 k-points) and 19 s (bands at 54 k-points) on 4 vCPUs (Intel Xeon).", "r²SCAN+SOC single point with band energies (10 atoms, 36 k-points, with a search for the band edges over many further k-points): 8 s on 16 vCPUs (Intel Xeon).", "Together these used 8.8 vCPU-minutes."]}}